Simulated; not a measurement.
{"formula": "Cu2CdGeTe3S", "space_group": "Cm", "property": "self-trapping of a carrier as a small polaron", "of": {"carrier": "electron"}, "method": {"name": "r²SCAN+rVV10 supercell at one k-point, searched from several distortions in PBEsol, with the carrier's self-interaction avoided by taking its energy from an orbital of the distorted, neutral cell and its forces from a run with a twentieth of it", "program": "VASP 6.6.1, with our DFT code for the permittivities", "known_error": "In 34 cases in oxides and halides, of which only three were free holes, it agreed with measurement on whether a carrier traps itself."}, "notes": ["A starting distortion around a single atom was calculated for Ge and Cu, and for no other element.", "Only a few of the crystal's bonds and sites were distorted, so a trap elsewhere isn't ruled out.", "The values leave out spin–orbit coupling.", "The remaining notes are on the crystal's structure and ground state.", "The ground state's two gaps alone don't show whether spin–orbit coupling has inverted the bands.", "r²SCAN+rVV10 puts Cu's and Ag's filled d levels too high, so such a compound's gap is typically 0.6 to 1.1 eV too narrow, and can close."], "structure": {"cell": {"a": 8.445, "b": 8.477, "c": 7.086, "beta": 125.56}, "sites": [["Cu", "4b", 0, 0.2242, 0], ["Cd", "2a", 0.4713, 0, 0.4572], ["Ge", "2a", 0.0076, 0, 0.4664], ["Te", "2a", 0.6253, 0, 0.1921], ["Te", "4b", 0.1309, 0.2377, 0.7524], ["S", "2a", 0.0962, 0, 0.2144]], "relaxed_in": "r²SCAN+rVV10", "starting_structure": "a calculated one from the Open Quantum Materials Database"}, "values": {"trapping_energy_eV": 0.0}, "ground_state": {"method": "r²SCAN+rVV10", "program": "our DFT code", "energy_above_hull_meV_per_atom": 34, "magnetic_order": "none"}, "notes_on_the_results": {"notes": ["The supercell has 48 atoms, and its images lie 11.0 Å apart. In that cell, at one mean-value k-point, away from Γ, VASP relaxed two starting distortions with PBEsol, in which none bound the electron, and then the likeliest of them with r²SCAN+rVV10. In r²SCAN+rVV10, at that k-point, the undistorted cell's lowest empty orbital is 46% on Te, 26% on Ge, 12% on S and 11% on Cu, counting only what lies within spheres about the atoms, which would miss much of it if it is s-like.", "No self-trapped electron was found. From the likeliest starting structure it spread too far to count as localised in both functionals, even when the forces that it exerts on the atoms were artificially increased. So the trapping energy is given as 0. A large polaron, wider than the cell, isn't ruled out."]}, "run_times": {"this_property": ["Our DFT code, r²SCAN single point, 2 runs (8 atoms): 8 s (48 k-points) and 20 s (200 k-points) on 4 vCPUs (AMD EPYC).", "Our DFT code, r²SCAN single point with band energies (8 atoms, 120 k-points, bands at 172 k-points): 15 s on 16 vCPUs (AMD EPYC).", "Our DFT code, r²SCAN single point with band energies (8 atoms, 120 k-points, bands at 10 k-points): 13 s on 4 vCPUs (AMD EPYC).", "Our DFT code, r²SCAN DFPT permittivity and Born charges with their ground state (8 atoms, 45 k-points): 10 min on 4 vCPUs (Intel Xeon 6975P-C).", "Our DFT code, r²SCAN DFPT Γ-point phonons with their ground state (8 atoms, 45 k-points): 47 min on 4 vCPUs (Intel Xeon 6975P-C)."]}}